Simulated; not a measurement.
{"formula": "Zr5TiZn3", "space_group": "P6_3/mcm", "property": "relaxed structure and formation energy", "method": {"name": "r²SCAN", "program": "dft", "known_error": "On alloys and other crystals with few anions or none in our tests, it missed measured formation enthalpies by 0.05 eV per atom and volumes by 1.5% on average. Its competing phases and elements may have used any of our builds. Put on one zero, their energies agreed within 0.13 meV per atom in nine of ten, but about one magnetic run in fifty ended in another state."}, "notes": ["A learned potential took the relaxation's first steps, and DFT finished it. No distortion of lower symmetry was looked for, except any that an order of spins or orbitals brings, so the crystal may be unstable against one.", "The hull is built from a list of measured and predicted phases of these elements, in the same method. Most of those were relaxed by a learned potential and then loosely by DFT, which in a few left the potential's cell as it was.", "In our tests the cohesive energies of 22 transition metals missed by 0.4 eV per atom on average, and a compound carries its elements' errors in proportion.", "The states at the Fermi level are averaged over about 0.1 eV.", "A label such as Zr1 counts that element's sites, in the structure's order.", "The formation energy is relative to ω-Zr (lower in r²SCAN than its usual form), ω-Ti (lower in r²SCAN than its usual form) and hcp Zn.", "Our list of phases has no other structure of this formula, so none was compared.", "r²SCAN can give a metal moments that are too large, or that the real one lacks, and can choose the wrong order."], "values": {"formation_energy_eV_per_atom": -0.173, "energy_above_hull_meV_per_atom": 41, "cohesive_energy_eV_per_atom": 4.35, "band_gap_eV": 0.0, "states_at_fermi_level_per_eV_per_atom": 0.57, "unenhanced_sommerfeld_coefficient_mJ_per_K2_per_mol_of_atoms": 1.35, "density_g_per_cm3": 6.6, "volume_Å3_per_atom": 19.57, "magnetic_order": "antiferromagnetic", "kind_of_order_is_decided_in_this_method": true, "net_moment_μB_per_formula_unit": 0.0, "dimensions_of_bonding": 3, "is_polar": false, "nearest_neighbours_Å": {"Zr–Zn": 2.74, "Ti–Ti": 2.96, "Zr–Zr": 2.96}, "neighbours": {"Zr1": "8 Zr (2 at 2.96 and 6 at 3.19 Å) and 6 Zn at 3.11 Å", "Zr2": "5 Zn (2 at 2.74, 1 at 2.82 and 2 at 2.96 Å), 2 Ti at 3.04 Å and 4 Zr at 3.19 Å", "Ti": "2 Ti at 2.96 Å, 6 Zr at 3.04 Å and 6 Zn at 3.18 Å", "Zn": "9 Zr at 2.74 to 3.11 Å and 2 Ti at 3.18 Å"}, "shortest_distances_of_other_pairs_Å": {"Zn–Zn": 3.98}, "lowest_mixture_of_other_formulas": [{"formula": "ZrZn", "space_group": "Pm-3m", "share_of_atoms": 0.667, "formation_energy_eV_per_atom": -0.322, "structure_is_from": "the Materials Project"}, {"formula": "Zr", "share_of_atoms": 0.222}, {"formula": "Ti", "share_of_atoms": 0.111}], "energy_above_that_mixture_meV_per_atom": 41}, "structure": {"cell": {"a": 8.292, "c": 5.916}, "sites": [["Zr", "4d", "1/3", "2/3", 0], ["Zr", "6g", 0.3198, 0, 0.25], ["Ti", "2b", 0, 0, 0], ["Zn", "6g", 0.6605, 0, 0.25]], "relaxed_in": "r²SCAN", "before_relaxation": {"source": "a calculated one from the Alexandria database", "space_group": "P6_3/mcm", "cell": {"a": 8.327, "c": 5.892}, "sites": [["Zr", "4d", "1/3", "2/3", 0], ["Zr", "6g", 0.3202, 0, 0.25], ["Ti", "2b", 0, 0, 0], ["Zn", "6g", 0.6603, 0, 0.25]]}}, "run_times": {"relaxation_and_ground_state": ["The learned potential PET-MAD, first guess at the structure, which DFT may not use (18 atoms): 12 s on 4 vCPUs (AMD EPYC).", "r²SCAN single point, 2 runs (18 atoms): 17 s (175 k-points, light settings) and 30 s (36 k-points, spin-polarised) on 4 vCPUs (Intel Xeon).", "r²SCAN single point, 27 runs (spin-polarised): from 9 s (18 atoms, 175 k-points, light settings) to 3.4 min (36 atoms, 126 k-points, light settings) on 16 vCPUs, summing to 22 min.", "r²SCAN relaxation, 5 runs (18 atoms, spin-polarised): from 55 s (175 k-points, 4 steps) to 88 s (324 k-points, 5 steps) on 16 vCPUs (Intel Xeon), summing to 5.9 min.", "r²SCAN single point, 2 runs (36 atoms, spin-polarised, light settings): 2.4 min (100 k-points) and 5.8 min (144 k-points) on 16 vCPUs (Intel Xeon).", "r²SCAN single point with band energies (18 atoms, 324 k-points, bands at 96 k-points, spin-polarised): 2.9 min on 16 vCPUs (Intel Xeon).", "Together these used 10 vCPU-hours."]}}